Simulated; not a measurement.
{"formula": "K2PtBr4", "space_group": "P4/mmm", "property": "phonon spectrum", "method": {"name": "harmonic phonons by finite displacements in r²SCAN+rVV10", "program": "The DFT code for the forces and phonopy 4.13 for the interpolation, with our own scripts for the force constants and sums", "known_error": "In our tests of r²SCAN on insulators without moments, the highest optical frequency at Γ, without any longitudinal shift, was typically 1.3% from the measured one (91 crystals) and the entropy at 298 K 1.2% (62), with nine in ten within about 6 and 4%, but one soft polar mode was 30% too low."}, "notes": ["The force constants are from frozen waves at 7 distinct wavevectors, on a superlattice that is at least 16 Å across.", "The LO–TO splitting is from Born charges and ε∞ found by perturbation theory with r²SCAN.", "The optical frequencies at Γ are without the shift of the longitudinal modes.", "The sums over the modes are given whether or not the crystal survives to each temperature, and leave out anharmonicity and thermal expansion.", "An instability between the calculated wavevectors could be missed, as could a weak one to a uniform strain.", "The Debye temperature is that of a Debye spectrum with the same mean frequency, and can lie far from the usual one, which rests on the sound waves.", "The dispersion's lines are in the reciprocal axes of the conventional cell, and run from Γ up to the wave that doubles the primitive cell. A point with * is interpolated, which is least sure for the lowest branches, and can make a real mode imaginary. At ζ = 0 the longitudinal modes have their shift for that direction.", "The values leave out spin–orbit coupling.", "The remaining notes are on the crystal's structure and ground state.", "In our tests on compounds of Rh, Ir, Pd, Pt or Au with oxygen or a halogen, the gap in r²SCAN+rVV10 was typically 30 to 50% narrower than HSE06's, which may itself be too wide.", "With spin–orbit coupling a gap in r²SCAN+rVV10 is usually too narrow, so it needn't be nearer the real one than the gap without."], "structure": {"cell": {"a": 7.329, "c": 4.235}, "sites": [["K", "2e", 0, 0.5, 0.5], ["Pt", "1a", 0, 0, 0], ["Br", "4j", 0.2364, 0.2364, 0]], "relaxed_in": "r²SCAN+rVV10", "starting_structure": "a calculated one from the Materials Project"}, "values": {"has_imaginary_modes": false, "highest_frequency_cm-1": 233, "optical_frequencies_at_gamma_cm-1": [56, 56, 65, 74, 80, 80, 88, 110, 110, 111, 130, 132, 138, 138, 186, 206, 228, 228], "highest_longitudinal_frequency_at_gamma_cm-1": 233, "frequencies_at_zone_boundary_cm-1": {"X": [22, 28, 37, 45, 52, 54, 75, 89, 93, 95, 98, 115, 119, 125, 131, 136, 146, 189, 204, 221, 233], "A": [28, 45, 45, 58, 75, 75, 79, 83, 92, 95, 106, 106, 120, 120, 126, 146, 146, 191, 201, 222, 222], "R": [28, 40, 47, 54, 57, 67, 71, 87, 107, 108, 108, 109, 112, 118, 121, 148, 151, 188, 203, 220, 228], "Z": [32, 32, 39, 39, 49, 63, 89, 95, 95, 95, 112, 115, 115, 123, 123, 153, 154, 185, 205, 225, 225], "M": [32, 35, 35, 39, 50, 50, 68, 76, 105, 119, 119, 119, 119, 122, 122, 127, 138, 192, 202, 224, 224]}, "dispersion_cm-1": {"(ζ, 0, 0)": {"ζ = 0": [0, 0, 0, 56, 56, 65, 74, 80, 88, 92, 110, 111, 115, 130, 132, 138, 146, 186, 206, 228, 233], "ζ = 1/8*": [7, 8, 16, 54, 56, 62, 74, 82, 89, 92, 110, 111, 112, 131, 131, 137, 146, 186, 205, 227, 233], "ζ = 1/4*": [14, 16, 30, 48, 55, 58, 75, 86, 91, 93, 107, 112, 114, 129, 134, 135, 147, 187, 205, 224, 233], "ζ = 3/8*": [20, 23, 41, 41, 54, 55, 75, 88, 92, 94, 101, 114, 117, 127, 132, 136, 147, 189, 204, 222, 233], "ζ = 1/2": [22, 28, 37, 45, 52, 54, 75, 89, 93, 95, 98, 115, 119, 125, 131, 136, 146, 189, 204, 221, 233]}, "(ζ, ζ, 0)": {"ζ = 0": [0, 0, 0, 56, 56, 65, 74, 80, 88, 92, 110, 111, 115, 130, 132, 138, 146, 186, 206, 228, 233], "ζ = 1/8*": [11, 15, 19, 53, 54, 60, 75, 82, 90, 94, 107, 112, 115, 130, 131, 138, 145, 187, 205, 227, 232], "ζ = 1/4*": [21, 27, 36, 46, 50, 53, 75, 80, 95, 100, 107, 115, 118, 127, 131, 138, 141, 189, 204, 226, 229], "ζ = 3/8*": [29, 33, 38, 44, 46, 49, 72, 76, 101, 110, 113, 118, 121, 122, 127, 134, 138, 191, 202, 224, 225], "ζ = 1/2": [32, 35, 35, 39, 50, 50, 68, 76, 105, 119, 119, 119, 119, 122, 122, 127, 138, 192, 202, 224, 224]}, "(0, 0, ζ)": {"ζ = 0": [0, 0, 0, 56, 56, 65, 74, 80, 80, 93, 110, 110, 111, 130, 138, 138, 156, 186, 206, 228, 228], "ζ = 1/8*": [12, 12, 22, 55, 55, 65, 77, 81, 81, 94, 108, 109, 109, 135, 136, 136, 156, 186, 205, 227, 227], "ζ = 1/4*": [22, 22, 39, 52, 52, 64, 82, 85, 85, 100, 102, 110, 110, 132, 132, 144, 154, 187, 205, 227, 227], "ζ = 3/8*": [29, 29, 44, 44, 47, 63, 87, 91, 91, 97, 108, 113, 113, 126, 126, 151, 153, 186, 205, 226, 226], "ζ = 1/2": [32, 32, 39, 39, 49, 63, 89, 95, 95, 95, 112, 115, 115, 123, 123, 153, 154, 185, 205, 225, 225]}}, "density_of_states": {"bin_width_cm-1": 20, "percent_of_modes": [1, 10, 14, 8, 11, 18, 12, 6, 0, 5, 5, 9]}, "mean_frequency_cm-1": 112, "mean_frequency_by_element_cm-1": {"K": 107, "Pt": 111, "Br": 114}, "debye_temperature_of_the_mean_frequency_K": 214, "widest_gap_cm-1": 29, "branch_groups": [{"branches": 17, "range_cm-1": [0, 156], "kinetic_energy_percent": {"Br": 53, "K": 35, "Pt": 12}}, {"branches": 1, "range_cm-1": [185, 192], "kinetic_energy_percent": {"Br": 100}}, {"branches": 1, "range_cm-1": [201, 206], "kinetic_energy_percent": {"Br": 100}}, {"branches": 2, "range_cm-1": [220, 233], "kinetic_energy_percent": {"Br": 52, "Pt": 48}}], "zero_point_energy_meV_per_atom": 20.7, "vibrational_free_energy_meV_per_atom": {"50 K": 19, "100 K": 11, "200 K": -18, "298 K": -59, "600 K": -229, "1000 K": -515}, "vibrational_entropy_J_per_K_mol_atoms": {"50 K": 8.9, "100 K": 20.2, "200 K": 35.3, "298 K": 44.9, "600 K": 62.0, "1000 K": 74.7}, "isochoric_heat_capacity_J_per_K_mol_atoms": {"50 K": 12.6, "100 K": 19.7, "200 K": 23.4, "298 K": 24.2, "600 K": 24.8, "1000 K": 24.9}, "isochoric_specific_heat_at_298_K_J_per_g_K": 0.286, "mean_on_site_force_constant_N_per_m": {"K": 28, "Pt": 221, "Br": 80}, "rms_displacement_along_one_axis_at_298_K_Å": {"K": 0.169, "Pt": 0.137, "Br": 0.157}, "rms_displacement_along_one_axis_at_0_K_Å": {"K": 0.068, "Pt": 0.039, "Br": 0.053}, "rms_displacement_by_axis_at_298_K_Å": {"K": {"c": 0.152, "perpendicular to c": 0.177}, "Pt": {"c": 0.145, "perpendicular to c": 0.132}, "Br": {"c": 0.182, "perpendicular to c": 0.143}}}, "measured": ["Measured: highest zone-centre phonon 232 cm⁻¹ (vibrational spectroscopy).", "Measured: highest zone-centre phonon 232 cm⁻¹ (powder, far-infrared transmission)."], "ground_state": {"method": "r²SCAN+rVV10", "program": "dft", "energy_above_hull_meV_per_atom": 36, "magnetic_order": "none"}, "notes_on_the_results": {"notes": ["The zone's boundary is listed only where a wave doubles the cell. The softest mode there has 55% of its kinetic energy on Br and 40% on Pt, and moves the atoms mostly perpendicular to c."]}, "run_times": {"this_property": ["r²SCAN+rVV10 single point, 7 runs (7 atoms, 128 k-points): 12 to 20 s each on 4 vCPUs (AMD EPYC), summing to 2.1 min.", "r²SCAN+rVV10 single point, 21 runs: from 9 s (14 atoms, 64 k-points) to 29 s (28 atoms, 32 k-points) on 16 vCPUs (AMD EPYC), summing to 5.6 min.", "r²SCAN DFPT permittivity and Born charges with their ground state (7 atoms, 72 k-points, further k-points of its own for the field's response): 30 s on 4 vCPUs (AMD EPYC).", "phonopy, phonon spectrum and thermal properties from given force constants (7 atoms): 2 s on 4 vCPUs (AMD EPYC).", "phonopy, phonon density of states from given force constants (7 atoms): 2 s on 4 vCPUs (AMD EPYC).", "phonopy, phonon dispersion from given force constants (7 atoms): 2 s on 4 vCPUs (AMD EPYC).", "Together these used 1.7 vCPU-hours."]}}